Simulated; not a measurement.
{"formula": "TaPd3", "space_group": "I4/mmm", "property": "phonon-limited electrical resistivity", "method": {"name": "Harmonic phonons and their coupling to the electrons by linear response in r²SCAN, without spin–orbit coupling, and then the Boltzmann equation, whose result our own script scales to the converged plasma energy", "program": "dft", "known_error": "In our tests it gave 0.35 to 1.6 times the measured resistivities of 37 compounds, and typically 0.85 times."}, "notes": ["The mesh of phonons stands for a supercell 11 Å wide. The electrons' smearing of 0.4 eV, with which the phonons were calculated, can hide a weak charge-density wave. For the sums over the Fermi surface, the phonons and their coupling were interpolated onto a much denser mesh.", "The resistivity that is given without an axis is the inverse of the conductivity's mean over directions, the mean free path is a mean too, and the plasma energy a root mean square.", "Spin–orbit coupling is left out, which may matter with Ta.", "In our tests on 20 superconductors, λ in r²SCAN was typically 1.5 times the value inferred from experiment."], "caution": "Some of these results are doubtful; see the notes after them.", "structure": {"cell": {"a": 3.894, "c": 8.007}, "sites": [["Ta", "2a", 0, 0, 0], ["Pd", "2b", 0, 0, 0.5], ["Pd", "4d", 0, 0.5, 0.25]], "relaxed_in": "r²SCAN", "starting_structure": "a measured one from the Crystallography Open Database"}, "values": {"resistivity_300K_microohm_cm": 9.8, "resistivity_by_axis_300K_microohm_cm": {"a": 8.9, "c": 12}, "resistivity_rise_300K_percent_per_K": 0.36, "resistivity_77K_microohm_cm": 1.6, "resistivity_of_8nm_wire_along_best_of_three_axes_300K_microohm_cm": 22, "current_weighted_mean_free_path_300K_nm": 16, "drude_lifetime_300K_fs": 24, "electronic_thermal_conductivity_by_wiedemann_franz_300K_W_per_m_K": 74, "plasma_energy_eV": 4.6, "plasma_energy_by_axis_eV": {"a": 4.8, "c": 4.1}, "root_mean_square_fermi_speed_1e6_m_per_s": 0.61, "states_of_both_spins_at_fermi_level_per_eV_per_atom": 0.33, "electron_phonon_coupling_lambda": 0.18, "transport_electron_phonon_coupling": 0.18, "phonon_energy_below_which_half_of_the_transport_coupling_lies_meV": 15, "phonon_energy_below_which_half_of_the_resistivity_at_77K_lies_meV": 15}, "ground_state": {"method": "r²SCAN", "program": "dft", "energy_above_hull_meV_per_atom": 0, "magnetic_order": "none"}, "notes_on_the_results": {"notes": ["In μΩ cm, the resistivity is 1207 times the transport coupling, λ_tr, over the square of the plasma energy in eV, times 0.97 for how fully 300 K excites the phonons, and times 0.95 for the rest: the current favours the states that scatter least, and the bands change within kT of the Fermi level. The rise with temperature and the value at 77 K are by Ziman's formula, which at 77 K lay 10 to 80% above the full Boltzmann equation in our tests.", "The wire is a square one along a, the best of three directions at right angles, whose walls scatter every electron diffusely. Wires in other directions may differ: in our two tests on cubic metals, they gave up to 7% more in NiAl, and about twice as much in ReO₃.", "The mean free path isn't scaled to the converged plasma energy, and its convergence with the mesh for the Fermi surface wasn't checked. With an eighth of the points on the mesh for the Fermi surface, the resistivity comes out 1% lower, and the wire's differs by 3%. The full mesh's density of states is within 3% of the converged one. The phonons' own mesh wasn't refined. At q = (0.5, 0, 0.5) in the reciprocal axes of the cell that is given, where a distortion would double the primitive cell, the phonons are merely interpolated, so an instability there could be missed."]}, "run_times": {"this_property": ["r²SCAN single point (4 atoms, 128 k-points): 5 s on 4 vCPUs (AMD EPYC).", "r²SCAN relaxation (4 atoms, 600 k-points, 4 steps): 8 s on 4 vCPUs (AMD EPYC).", "r²SCAN relaxation (4 atoms, 3,456 k-points, 3 steps): 8 s on 16 vCPUs (AMD EPYC).", "r²SCAN DFPT electron–phonon coupling with its ground state, Boltzmann resistivity and Eliashberg equations (4 atoms, 432 k-points, 16-point q-mesh, 8,192-point fine k- and q-mesh): 64 min on 16 vCPUs (AMD EPYC).", "Together these used 17 vCPU-hours."]}}